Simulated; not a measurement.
{"formula": "Ca2MgZn", "space_group": "P4/mmm", "property": "plasma frequency and Fermi velocity", "method": {"name": "r²SCAN", "program": "The DFT code and BoltzTraP2 26.3.1", "known_error": "In our tests on 28 metals, its plasma frequencies missed the measured ones by 13% in the median and were mostly too high, most of all in the magnets Fe and FeSn, at 1.7 and 2.6 times the measured."}, "notes": ["BoltzTraP2 interpolated the bands from 440 irreducible k-points. The sums over the Fermi surface are at 300 K, without spin–orbit coupling. The plasma frequency is Drude's, unscreened. All electrons are taken to have one mean free path λ, which isn't calculated. Correlations that make electrons heavier are left out."], "values": {"plasma_frequency_eV": 5.4, "rms_fermi_velocity_1e5_m_per_s": 6.79, "resistivity_times_mean_free_path_1e-16_ohm_m2": 12.6, "lowest_plasma_frequency_eV": 5.26, "highest_plasma_frequency_eV": 5.66, "resistivity_times_mean_free_path_along_best_axis_1e-16_ohm_m2": 11.5, "resistivity_times_mean_free_path_along_worst_axis_1e-16_ohm_m2": 13.3}, "structure": {"cell": {"a": 3.706, "c": 8.068}, "sites": [["Ca", "2g", 0, 0, 0.2803], ["Mg", "1c", 0.5, 0.5, 0], ["Zn", "1d", 0.5, 0.5, 0.5]], "relaxed_in": "r²SCAN", "starting_structure": "a calculated one from the Alexandria database"}, "ground_state": {"method": "r²SCAN", "program": "dft", "energy_above_hull_meV_per_atom": 21, "magnetic_order": "none"}, "notes_on_the_results": {"notes": ["The plasma frequency is 5.26 eV in the ab plane and 5.66 along c, with a root mean square of 5.40. On their own k-mesh, these sums have 0.67 states per eV and atom at the Fermi level.", "The resistivity times λ is 13.3 × 10⁻¹⁶ Ω m² in the ab plane and 11.5 along c, with a harmonic mean of 12.6.", "The remaining notes are on the crystal's structure and ground state.", "Another structure of this formula, one from Alexandria in space group Cmcm, lies 9 meV per atom below the crystal."]}, "run_times": {"this_property": ["r²SCAN single point with band energies, 5 runs (4 atoms, 384 k-points): from 7 s (bands at 75 k-points) to 13 s (bands at 440 k-points) on 4 vCPUs (Intel Xeon), summing to 49 s.", "BoltzTraP2, band interpolation and Boltzmann transport, 3 runs (4 atoms, 4 bands): from 11 s (75 irreducible k-points) to 12 s (440 irreducible k-points) on 4 vCPUs (AMD EPYC), summing to 35 s.", "Together these used 5.6 vCPU-minutes."]}}